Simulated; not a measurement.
{"formula": "AgCu2MnS4", "space_group": "I-42m", "property": "relaxed structure and formation energy", "method": {"name": "r²SCAN", "program": "dft", "known_error": "On magnetic metals in our tests, it missed measured formation enthalpies by 0.08 eV per atom and volumes by 2% on average. Its competing phases and elements may have used any of our builds. Put on one zero, their energies agreed within 0.13 meV per atom in nine of ten, but about one magnetic run in fifty ended in another state."}, "notes": ["A learned potential took the relaxation's first steps, and DFT finished it. No distortion of lower symmetry was looked for, except any that an order of spins or orbitals brings, so the crystal may be unstable against one.", "The hull is built from a list of measured and predicted phases of these elements, in the same method. Most of those were relaxed by a learned potential and then loosely by DFT, which in a few left the potential's cell as it was.", "In our tests the cohesive energies of 22 transition metals missed by 0.4 eV per atom on average, and a compound carries its elements' errors in proportion.", "The states at the Fermi level are averaged over about 0.1 eV.", "Our list of phases has no other structure of this formula, so none was compared.", "Without a U, r²SCAN can turn an insulating sulfide or selenide with moments into a metal, as r²SCAN did GaV₄S₈ in our tests, though most such metals had no gap in HSE06 either.", "r²SCAN can give a metal moments that are too large, or that the real one lacks, and can choose the wrong order."], "values": {"formation_energy_eV_per_atom": -0.412, "energy_above_hull_meV_per_atom": 66, "cohesive_energy_eV_per_atom": 3.63, "band_gap_eV": 0.0, "states_at_fermi_level_per_eV_per_atom": 0.47, "unenhanced_sommerfeld_coefficient_mJ_per_K2_per_mol_of_atoms": 1.12, "density_g_per_cm3": 4.58, "volume_Å3_per_atom": 18.96, "magnetic_order": "ferrimagnetic", "kind_of_order_is_decided_in_this_method": true, "net_moment_μB_per_formula_unit": 2.0, "dimensions_of_bonding": 3, "is_polar": false, "nearest_neighbours_Å": {"Mn–S": 2.23, "Cu–S": 2.26, "Ag–S": 2.51}, "neighbours": {"Ag": "4 S at 2.51 Å [AgS₄ tetrahedron]", "Cu": "4 S at 2.26 Å [CuS₄ tetrahedron, angles 106 to 116°]", "Mn": "4 S at 2.23 Å [MnS₄ tetrahedron, angles 103 to 113°]", "S": "1 Mn at 2.23 Å, 2 Cu at 2.26 Å and 1 Ag at 2.51 Å"}, "shortest_distances_of_other_pairs_Å": {"Ag–Cu": 3.75, "Cu–Mn": 3.75, "Ag–Mn": 3.82, "Cu–Cu": 3.82}, "lowest_mixture_of_other_formulas": [{"formula": "CuMn2S4", "space_group": "Fd-3m", "share_of_atoms": 0.438, "formation_energy_eV_per_atom": -0.788, "structure_is_by_analogy": true}, {"formula": "CuS", "space_group": "R-3m", "share_of_atoms": 0.375, "formation_energy_eV_per_atom": -0.293, "structure_is_from": "our own calculations"}, {"formula": "Ag2S", "space_group": "Cmcm", "share_of_atoms": 0.188, "formation_energy_eV_per_atom": -0.125, "structure_is_from": "the Materials Project"}], "energy_above_that_mixture_meV_per_atom": 66}, "structure": {"cell": {"a": 5.406, "c": 10.382}, "sites": [["Ag", "2a", 0, 0, 0], ["Cu", "4d", 0, 0.5, 0.25], ["Mn", "2b", 0, 0, 0.5], ["S", "8i", 0.2276, 0.2276, 0.3658]], "relaxed_in": "r²SCAN", "before_relaxation": {"source": "a calculated one from the Alexandria database", "space_group": "I-42m", "cell": {"a": 5.465, "c": 10.181}, "sites": [["Ag", "2a", 0, 0, 0], ["Cu", "4d", 0, 0.5, 0.25], ["Mn", "2b", 0, 0, 0.5], ["S", "8i", 0.2219, 0.2219, 0.3689]]}}, "notes_on_the_results": {"notes": ["Through its 4 S, Ag shares corners with 8 Cu and 4 Mn. Through its 4 S, Cu shares corners with 4 Ag, 4 Cu (Cu–S–Cu 115°) and 4 Mn. Through its 4 S, Mn shares corners with 4 Ag and 8 Cu.", "The formation energy is relative to fcc Ag, fcc Cu, antiferromagnetic δ-Mn (lower in r²SCAN than its usual form) and orthorhombic S₈.", "The CuS in the mixture lies 8 meV per atom below a measured form, which is in space group P6_3/mmc (COD 9009723)."]}, "run_times": {"relaxation_and_ground_state": ["The learned potential PET-OMat, first guess at the structure, which DFT may not use (8 atoms): 14 s on 4 vCPUs (Intel Xeon).", "r²SCAN single point, 9 runs (spin-polarised): from 9 s (8 atoms, 75 k-points) to 39 s (8 atoms, 600 k-points) on 4 vCPUs (AMD EPYC), summing to 2.8 min.", "r²SCAN single point, 4 runs (spin-polarised): from 18 s (16 atoms, 128 k-points, light settings) to 1.8 min (16 atoms, 324 k-points) on 16 vCPUs (AMD EPYC), summing to 3.9 min.", "r²SCAN relaxation, 2 runs (spin-polarised): 19 s (8 atoms, 245 k-points, 6 steps) and 41 s (16 atoms, 128 k-points, 4 steps) on 16 vCPUs (AMD EPYC).", "r²SCAN single point with band energies (8 atoms, 600 k-points, bands at 153 k-points, spin-polarised): 24 s on 16 vCPUs (AMD EPYC).", "r²SCAN single point with band energies (8 atoms, 600 k-points, bands at 7 k-points, spin-polarised): 43 s on 4 vCPUs (AMD EPYC).", "Together these used 1.7 vCPU-hours."]}}